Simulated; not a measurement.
{"formula": "Pt2Cu3Ga8", "space_group": "Cmmm", "property": "optical response and colour of a metal", "method": {"name": "r²SCAN", "program": "dft", "known_error": "In our tests on 21 metals, its reflectance near 633 nm missed the measured one by 4 percentage points in the median, but by 19 to 28 in copper, TiN and AuAl₂, and in an earlier test by 38 in VN."}, "notes": ["The spectrum is that of independent particles, without local fields or spin–orbit coupling. The free electrons' damping isn't calculated, but taken as 0.1 eV. The transitions between bands are smeared by 0.1 eV, and their lifetimes, which would smooth peaks and dips, are left out.", "A reflectance is a flat surface's at normal incidence, and the colour is that of its mirror reflection in daylight. They and ε are means over polarisations. The film is free-standing and has that mean ε, and the sunlight is AM1.5G. The sphere is far smaller than the wavelength, and a value for a range is a mean over photon energy.", "r²SCAN puts the filled d bands of Cu too high, so any transitions from them begin too low, in a true metal by some tenths of an eV.", "The lowest plasmon is taken as the first energy at which ε₁ rises through zero with an ε₂ under 2, or under 5 if that zero is sharp. The strongest peak of energy loss can lie far higher. Over 8 eV ε₁ often grazes zero, so the plasmon can be many eV wide, and another zero could have counted. Its energy hasn't been tested against measurement."], "structure": {"cell": {"a": 8.174, "b": 12.706, "c": 3.976}, "sites": [["Pt", "4i", 0, 0.274, 0], ["Cu", "2a", 0, 0, 0], ["Cu", "4h", 0.2181, 0, 0.5], ["Ga", "4j", 0, 0.1456, 0.5], ["Ga", "4j", 0, 0.3986, 0.5], ["Ga", "8p", 0.2359, 0.13, 0]], "relaxed_in": "r²SCAN", "starting_structure": "a calculated one from the Alexandria database"}, "values": {"unscreened_plasma_energy_of_free_electrons_eV": 6.23, "least_unscreened_plasma_energy_over_polarisations_eV": 5.55, "polarisation_of_plasmon_and_onset": "along c", "lowest_plasmon_eV": 15.1, "interband_onset_eV": null, "reflectance_percent": {"450 nm": 62, "550 nm": 64, "633 nm": 64, "650 nm": 64}, "permittivity_at_633_nm": {"ε1": -8.9, "ε2": 23}, "interband_ε2": {"0.5 eV": 70, "0.75 eV": 63, "1 eV": 40, "1.25 eV": 29, "1.5 eV": 26, "2 eV": 22, "3 eV": 15, "5 eV": 6.1}, "plasmonic_quality_−ε1/ε2_at_633_nm": 0.39, "colour_CIELAB": {"L*": 84, "a*": 0, "b*": 1, "C*": 1}, "sunlight_absorbed_by_an_opaque_piece_percent": 29, "daylight_through_a_10_nm_film_percent": 19, "width_of_hyperbolic_range_eV": 0.0, "absorption_of_a_small_sphere_in_water_um2_per_um3": {"400 to 700 nm": 13, "700 to 1350 nm": 3.9}, "mean_interband_ε2_from_800_to_2500_nm": 43}, "ground_state": {"method": "r²SCAN", "program": "dft", "energy_above_hull_meV_per_atom": 52, "magnetic_order": "none"}, "notes_on_the_results": {"notes": ["The free electrons' plasma energy is 6.23 eV (6.2 along a, 5.6 along b and 6.8 along c). The plasmon is given for light polarised along c, where the crystal conducts best. With the transitions between bands, the lowest plasmon lies at 15.10 eV, where that polarisation's ε₁ rises through zero and ε₂, with the free electrons' part, is 0.72.", "For light polarised along c, the ε₂ of the transitions between bands is already over 1 at 0.3 eV, the lowest energy that is looked at, so no onset is given. A clear window, in which it stays under 1 just above the plasmon, is looked for only where the plasmon lies under 5 eV.", "At 633 nm, depending on the polarisation, it reflects 59% along a, 67% along b and 66% along c, a contrast of 8 points.", "The absorption of a small sphere of it in water has no strong, clear peak between 0.5 and 5 eV, but rises to 87 μm² per μm³ by 5 eV. The sphere's plasmon needs ε₁ near −3.5 and a small ε₂."]}, "run_times": {"this_property": ["r²SCAN single point with independent-particle optics (13 atoms, 324 k-points, 174 bands, k·p interpolation between the k-points): 4.6 min on 4 vCPUs (Intel Xeon)."]}}